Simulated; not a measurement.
{"formula": "RbKPb2Cl6", "space_group": "Amm2", "property": "relaxed structure and formation energy", "method": {"name": "r²SCAN+rVV10", "program": "dft", "known_error": "On compounds with a large volume per atom in our tests, it missed measured formation enthalpies by 0.06 eV per atom and volumes by 1.7% on average. Its competing phases and elements may have used any of our builds. Put on one zero, their energies agreed within 0.13 meV per atom in nine of ten, but about one magnetic run in fifty ended in another state."}, "notes": ["A learned potential took the relaxation's first steps, and DFT finished it. No distortion of lower symmetry was looked for, except any that an order of spins or orbitals brings, so the crystal may be unstable against one.", "The values with spin–orbit coupling rest on a further run, with no atom moved. All the others leave it out. In our tests on four compounds of Pb, formation energies lay 0.12 eV per atom below measured enthalpies on average without the coupling, and 0.03 below with it.", "The hull is built from a list of measured and predicted phases of these elements, in the same method. Most of those were relaxed by a learned potential and then loosely by DFT, which in a few left the potential's cell as it was.", "Without spin–orbit coupling, which lowers free atoms of Tl, Pb, Bi and Po, the cohesive energy is too high.", "A label such as Cl1 counts that element's sites, in the structure's order.", "The formation energy is relative to bcc Rb, bcc K, fcc Pb and Cl₂ molecules.", "Our list of phases has no other structure of this formula, so none was compared.", "Without spin–orbit coupling, the gap in r²SCAN+rVV10 of a halide of Tl or Pb is typically about 10% too narrow.", "With spin–orbit coupling a gap in r²SCAN+rVV10 is usually too narrow, so it needn't be nearer the real one than the gap without."], "values": {"formation_energy_eV_per_atom": -1.754, "energy_above_hull_meV_per_atom": 63, "cohesive_energy_eV_per_atom": 3.34, "band_gap_eV": 2.91, "gap_is_direct": true, "least_direct_gap_eV": 2.91, "density_g_per_cm3": 3.77, "volume_Å3_per_atom": 33.08, "magnetic_order": "none", "formation_energy_with_spin_orbit_eV_per_atom": -1.692, "band_gap_with_spin_orbit_eV": 1.84, "least_direct_gap_with_spin_orbit_eV": 1.85, "dimensions_of_bonding": 3, "is_polar": true, "nearest_neighbours_Å": {"Pb–Cl": 2.84, "K–Cl": 3.25, "Rb–Cl": 3.36}, "neighbours": {"Rb": "8 Cl (4 at 3.36, 2 at 3.57 and 2 at 4.10 Å) [4 more Cl at 4.58 Å]", "K": "6 Cl (2 at 3.25 and 4 at 3.38 Å) [2 more Cl at 4.03 Å]", "Pb": "6 Cl (2 at 2.84, 3 at 2.85 and 1 at 2.87 Å) [PbCl₆ octahedron, angles 84 to 95°]", "Cl1 and Cl2": "2 Pb at 2.85 Å (136 to 151° apart) and 2 Rb at 3.36 Å", "Cl3": "2 Pb at 2.84 Å (167° apart), 1 K at 3.25 Å and 2 Rb at 3.57 and 4.10 Å", "Cl4": "2 Pb at 2.85 and 2.87 Å (143° apart) and 2 K at 3.38 Å"}, "lowest_mixture_of_other_formulas": [{"formula": "RbPb2Cl5", "space_group": "P2_1/c", "share_of_atoms": 0.64, "formation_energy_eV_per_atom": -1.698, "structure_is_by_analogy": true}, {"formula": "K3PbCl5", "space_group": "Pnma", "share_of_atoms": 0.3, "formation_energy_eV_per_atom": -2.026, "structure_is_by_analogy": true}, {"formula": "Rb3PbCl5", "space_group": "Pnma", "share_of_atoms": 0.06, "formation_energy_eV_per_atom": -2.031, "structure_is_from": "the Materials Project"}], "energy_above_that_mixture_meV_per_atom": 63}, "structure": {"cell": {"a": 5.637, "b": 10.815, "c": 10.854}, "sites": [["Rb", "2a", 0, 0, 0], ["K", "2a", 0, 0, 0.4339], ["Pb", "4e", 0.5, 0.2446, 0.7338], ["Cl", "2b", 0.5, 0, 0.1686], ["Cl", "2b", 0.5, 0, 0.8315], ["Cl", "4d", 0, 0.227, 0.2383], ["Cl", "4e", 0.5, 0.1666, 0.481]], "relaxed_in": "r²SCAN+rVV10", "before_relaxation": {"source": "a calculated one, made by putting other elements into a structure from the Materials Project or the Crystallography Open Database and relaxing it with the learned potential PET-OMat", "space_group": "Amm2", "cell": {"a": 5.734, "b": 11.011, "c": 11.013}, "sites": [["Rb", "2a", 0, 0, 0], ["K", "2a", 0, 0, 0.4526], ["Pb", "4e", 0.5, 0.2485, 0.7451], ["Cl", "2b", 0.5, 0, 0.1705], ["Cl", "2b", 0.5, 0, 0.828], ["Cl", "4d", 0, 0.2278, 0.259], ["Cl", "4e", 0.5, 0.1681, 0.4951]]}}, "notes_on_the_results": {"notes": ["Through its 6 Cl, Pb shares corners with 6 Pb (Pb–Cl–Pb 136 to 167°). That count leaves out Rb and K.", "No moments survive from a start with parallel spins.", "The band gap is direct, at the zone-boundary point k = (0.5, 0, 0). Here k is in the reciprocal axes of the conventional cell."]}, "run_times": {"relaxation_and_ground_state": ["The learned potential PET-MAD, first guess at the structure, which DFT may not use (10 atoms): 15 s on 4 vCPUs (AMD EPYC).", "r²SCAN+rVV10 single point, 2 runs (10 atoms): 7 s (16 k-points) and 16 s (36 k-points, spin-polarised) on 4 vCPUs (Intel Xeon 6975P-C).", "r²SCAN+rVV10 single point (10 atoms, 128 k-points): 13 s on 16 vCPUs (AMD EPYC).", "r²SCAN+rVV10 relaxation (10 atoms, 36 k-points, 4 steps): 12 s on 4 vCPUs (AMD EPYC 9R45).", "r²SCAN+rVV10 single point with band energies, 2 runs (10 atoms, 36 k-points): 21 s (bands at 53 k-points) and 23 s (bands at 19 k-points) on 4 vCPUs.", "r²SCAN+rVV10+SOC single point with band energies (10 atoms, 16 k-points, bands at 10 k-points): 23 s on 16 vCPUs (Intel Xeon).", "r²SCAN+rVV10+SOC single point with band energies (10 atoms, 16 k-points, with a search for the band edges over many further k-points): 3 s on one H100 GPU.", "Together these used 16 vCPU-minutes and 3 s of an H100."]}}